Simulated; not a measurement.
{"formula": "MgGeO3", "space_group": "Pbca", "property": "point defect", "of": {"defect": "Mg vacancy", "site": ["Mg", "8c", 0.1583, 0.1222, 0.5115]}, "method": {"name": "r²SCAN supercell at one k-point, searched from several starting structures in PBEsol, corrected for its size, and set against HSE06's band edges", "program": "VASP 6.6.1, with our DFT code for the band edges and the permittivity, and pydefect 0.10.1 for the correction", "known_error": "This sort of defect wasn't checked systematically, but donors' levels deeper than 0.1 eV were 0.4 eV from measured ones on average, and anion vacancies' 0.6 eV, and localised holes were up to 0.8 eV too deep; formation energies were 0.5 eV off for Schottky and Frenkel pairs, nearly all in halides, and a like calculation of neutral oxygen vacancies was 0.8 eV off."}, "notes": ["The remaining notes are on the crystal's structure and ground state.", "A real form can lie above another if it is made at high pressure or temperature. DFT can also misrank two forms, as r²SCAN puts rutile above anatase, and hcp Co above bcc.", "The gap in r²SCAN is typically 20 to 30% too narrow, by our tests."], "caution": "Some of these results are doubtful; see the notes after them.", "values": {"host_band_gap_eV": 4.99, "stable_charges": [2, 0, -1, -2], "further_charges_may_be_stable": true, "transition_levels": [{"charges": "+2/0", "above_valence_band_eV": 0.79, "below_conduction_band_eV": 4.2}, {"charges": "0/-1", "above_valence_band_eV": null, "below_conduction_band_eV": null}, {"charges": "-1/-2", "above_valence_band_eV": 2.46, "below_conduction_band_eV": 2.54, "kind": "hole localised at the defect"}], "formation_energy_with_fermi_level_at_valence_band_top_eV": {"+2": 3.23, "+1": 4.34, "0": 4.82, "-1": 5.69, "-2": 8.14}, "formation_energy_with_fermi_level_in_mid_gap_eV": 3.15, "growth_for_these_energies": {"favours_the_defect": "most", "chemical_potentials_from_elements_at_0_K_eV": {"Mg": -5.17}, "in_equilibrium_with": ["O₂ gas at 1000 K and 1 bar", "solid GeO₂ from the Materials Project"]}, "opposite_growth": {"chemical_potentials_from_elements_at_0_K_eV": {"Mg": -3.51}, "in_equilibrium_with": ["elemental Ge", "solid Mg₂GeO₄ from the Materials Project"], "adds_to_formation_energy_eV": 1.66}, "unpaired_electrons": {"+2": 0, "0": 2, "-1": 1, "-2": 0}, "capture_of_a_carrier": {"charge_before": -1, "captures": "electron", "zero_phonon_line_eV": 2.54, "relaxation_energy_eV": 1.27, "mean_phonon_energy_meV": 65, "huang_rhys_factor": 19.6, "classical_barrier_to_nonradiative_capture_eV": 0.32, "emission_peak_if_radiative_eV": 1.27, "emission_width_at_300_K_eV": 0.73}}, "structure": {"cell": {"a": 5.344, "b": 18.852, "c": 8.947}, "sites": [["Mg", "8c", 0.1506, 0.1233, 0.1569], ["Mg", "8c", 0.1583, 0.1222, 0.5115], ["Ge", "8c", 0.0406, 0.7293, 0.6547], ["Ge", "8c", 0.1939, 0.0278, 0.8398], ["O", "8c", 0.0195, 0.6791, 0.1596], ["O", "8c", 0.0335, 0.6871, 0.4853], ["O", "8c", 0.1283, 0.5557, 0.678], ["O", "8c", 0.1616, 0.1931, 0.7085], ["O", "8c", 0.1696, 0.5696, 0.988], ["O", "8c", 0.184, 0.5647, 0.3379]], "relaxed_in": "r²SCAN", "starting_structure": "a calculated one from the Materials Project"}, "ground_state": {"method": "r²SCAN", "program": "our DFT code", "energy_above_hull_meV_per_atom": 6, "magnetic_order": "none"}, "notes_on_the_results": {"notes": ["Charges from +4 to −2 were calculated, in a supercell of 160 atoms whose images lie 10.4 Å apart. There, at one mean-value k-point, away from Γ, VASP relaxed 65 defect structures with PBEsol, and then, with r²SCAN, the best at each charge that the defect held. A relaxation stops, often at its first step in the second functional, once it is predicted to gain under 4 meV more in the first or 8 meV in the second, and that gain is counted. One that runs out of steps may have up to 50 meV left. The size correction (after Kumagai and Oba) uses a static permittivity of 7.6 to 8.0 by axis. Of two sites it is on the one that is lowest at a charge of −2, by 0.79 eV in PBEsol. Its other charges were started only there, and on another site its levels may differ.", "Aligned by the mean electrostatic potential, HSE06's valence-band top lies 0.84 eV below r²SCAN's, and its conduction-band bottom 0.31 eV above r²SCAN's, whose gap is 3.84 eV with the supercell's settings. Unless it is said below, a deep level stays put while those edges move, so its depth changes by that edge's shift.", "The level (+2/0) takes more than one electron at once (negative U), and there the charge +1 lies 0.31 eV higher. The level (0/−1) isn't settled, since if the localised hole comes out too deep, it comes out too near the valence band. The crossing (0/−2) doesn't depend on that, and lies 1.66 eV above the valence-band top. At the level (−1/−2) the hole is localised on a single O (one with 1 Ge and 1 Mg neighbours). Its energy is taken from the orbital that it empties, in the distorted cell with that orbital filled, since r²SCAN would spread it out, and moves with the valence-band top from r²SCAN to HSE06.", "At a charge of −2, its 6 nearest O (at first 2.01 to 2.26 Å away) move by up to 0.5 Å outwards. At a charge of 0, with two unpaired electrons and 69% of the atoms' spin on two O, its 6 nearest O (at first 2.01 to 2.26 Å away) move about 0.15 Å outwards. At a charge of +2, one O atom nearby moves 2.0 Å, into the empty site, and then has 2 O at 1.50 Å. At a charge of −1 the defect has the localised hole. 85% of its orbital is on one O. The O's bond to Ge, of 1.71 Å, lengthens by 0.08 Å, and its bond to Mg, of 1.97 Å, lengthens by 0.14 Å. The O moves 0.30 Å relative to those neighbours.", "At a charge of −1 the defect can capture an electron from the conduction-band bottom, which frees 2.54 eV. The atoms then move, by 3.0 amu^½ Å in mass-weighted distance, and give 1.27 eV to phonons, so the emission peaks at 1.27 eV. Of that relaxation, 0.27 eV is the correction for the cell's size, mostly for the ions' polarisation beyond it. The motion and its forces are only those within the cell. By the forces that set off that motion, the phonons' mean energy is 65 meV, and so the Huang–Rhys factor is 20. That makes the band 0.68 eV wide at half its height in the cold, and 0.73 eV at 300 K. The two states' parabolas cross 0.32 eV up, which is the classical barrier to capture without light. Any error in HSE06's gap passes into these energies. Stiff modes rule the phonons' mean energy, so the Huang–Rhys factor is a lower bound. In our tests in GaN, this method's emission peaks were 0.15 to 0.9 eV too low.", "At a charge of +4, +2 and 0 at least one starting structure didn't settle, or rearranged the whole cell, and is left out. At a charge of 0 or above, the vacancy's holes can bond the anions around it in many ways. So further starting structures brought those anions together, or moved one towards the empty site. The most promising new structures, if any, were also relaxed in r²SCAN, and count where it finds them clearly lower. A still lower one isn't ruled out.", "These further numbers aren't settled. A state at a charge of +3 isn't counted, since this method can't put a further, loosely held hole on the same footing as the trapped first one. If it is counted, then by r²SCAN's own states, at +4, +3, +2, +1, 0, −1 and −2, without the trapped one, (+3/0) lies 0.80 eV above the valence-band top.", "By this method a hole also traps itself in the perfect crystal, by 0.96 eV, so no more than the rest of its depth binds it to the defect.", "These numbers aren't settled, and are only for information. Counted from the valence-band top, the runs put the level (0/−1) at 0.87 eV.", "O₂ is taken as no richer than at 1000 K and 1 bar, and all else is at 0 K. With the Fermi level less than 0.92 eV below the conduction-band bottom its energy is below zero, so it would form until it had pushed the Fermi level back.", "The level (+2/0) lies inside r²SCAN's own valence band, and would leave the gap if it moved with that edge to HSE06's. By this method, the last hole at a charge of +2 is bound hardly more deeply, if at all, than one that traps itself in the perfect crystal, which gains 0.96 eV with its self-interaction avoided. So it may belong or pass to the host, and that charge may not be stable. Each charge's spin was chosen at a k-point that splits degenerate levels, and in PBEsol unless another came close there, so a higher one may be the true one. Only the nearest neighbours are listed, so longer bonds may be left out. HSE06 often makes so wide a gap too narrow, by a few tenths of an eV or, in the widest, by over 2 eV, so levels may lie further from one edge or both than is given, and one just inside the true gap may be missed. The edges' error also passes into the formation energies of charged states, and of those with a shallow or localised carrier.", "The remaining notes are on the crystal's structure and ground state.", "The crystal lies 6 meV per atom above another structure of this formula, a measured one (COD 9000963) in space group C2/c."]}, "run_times": {"this_property": ["Our DFT code, r²SCAN single point (80 atoms, 12 k-points): 13 s on 16 vCPUs (AMD EPYC).", "Our DFT code, HSE06 single point (80 atoms, 8 k-points): 3.9 min on 32 vCPUs (AMD EPYC).", "Our DFT code, r²SCAN single point with band energies (80 atoms, 24 k-points, bands at 4 k-points): 32 s on 16 vCPUs (AMD EPYC).", "Our DFT code, r²SCAN DFPT Γ-point phonons, permittivity and Born charges with their ground state (80 atoms, 12 k-points, further k-points of its own for the field's response): 18 min on 16 vCPUs (Intel Xeon).", "pydefect, finite-size charge corrections, 58 runs: 2 to 5 s each on 4 vCPUs, summing to 2.8 min.", "Its runs, timed or not, include those on the perfect crystal, and any on an element, but not those behind its hull of competing phases."]}}